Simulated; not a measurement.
{"formula": "Mg2Si", "space_group": "Fm-3m", "property": "an insulator's quasiparticle gap, as photoemission measures it", "method": {"name": "a repeat of G₀W₀, starting from the crystal as relaxed in r²SCAN", "program": "VASP 6.6.1", "settings": {"start": "r²SCAN"}, "as_run": ["G₀W₀ was repeated only on a coarser k-mesh and with the smaller bases, with no estimate of the repeat's own error. The corrections for finer meshes and for the largest basis are our DFT code's in both results, and are unchecked."], "by_quantity": ["band gap, least direct gap: G₀W₀ from r²SCAN"], "the_first_calculation_in_general": "One step of many-body perturbation theory corrects a starting functional's band edges for screened exchange and correlation. Excitons, phonons and spin–orbit coupling, which usually lower absorption edges, are left out. Started from r²SCAN it averaged 0.1 eV above 24 simple solids' measured gaps, and started from HSE06 0.3, scattering by 0.2. From r²SCAN, shallow filled d levels left gaps too narrow, by 1.4 eV in CuCl and 0.5 in ZnO, probably partly because our basis is incomplete. Our DFT code calculates the quasiparticle levels. Our own scripts extrapolate them in plane waves and k-points, interpolate the corrections onto the crystal's denser bands, and for heavy atoms may estimate spin–orbit coupling from its effect in r²SCAN."}, "notes": ["VASP repeated G₀W₀ from r²SCAN on the ground state's structure, with its own PAW files, on 128 k-points. VASP also repeated the runs that extrapolate the basis, up to a cutoff of 400 eV in the screening, on a coarse mesh. The corrections for finer meshes and higher cutoffs are our DFT code's."], "caution": "Some of these results are doubtful; see the notes after them.", "values": {"band_gap_by_G₀W₀_from_r²SCAN_in_eV": 0.78, "least_direct_gap_by_G₀W₀_from_r²SCAN_in_eV": 2.67, "excess_of_the_least_direct_gap_over_the_band_gap_by_G₀W₀_from_r²SCAN_in_eV": 1.89}, "structure": {"cell": {"a": 6.338}, "sites": [["Mg", "8c", 0.25, 0.25, 0.25], ["Si", "4a", 0, 0, 0]], "relaxed_in": "r²SCAN", "starting_structure": "a measured one from the Crystallography Open Database"}, "notes_on_the_results": {"notes": ["Band gap by G₀W₀: 0.78 eV with VASP's runs in place of those of our DFT code, against 0.77 from our DFT code alone. The least direct gap is 2.67 eV, against 2.68.", "G₀W₀ was repeated only on a coarser k-mesh and with the smaller bases, with no estimate of the repeat's own error. The corrections for finer meshes and for the largest basis are our DFT code's in both results, and are unchecked."]}, "run_times": {"this_calculation": ["VASP, G₀W₀@r²SCAN quasiparticle energies with their ground state, 4 runs (3 atoms): from 26 s (2×2×2 k-mesh, 160 bands, 100 eV screening cutoff) to 4.7 min (2×2×2 k-mesh, 1,168 bands, 400 eV screening cutoff) on 16 vCPUs, summing to 8.3 min."]}}